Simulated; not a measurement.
{"formula": "LiGe3SbTe5", "space_group": "R3m", "property": "effective masses", "method": {"name": "r²SCAN+rVV10 without spin–orbit coupling or phonons, as the bare bands' conductivity masses, averaged over each edge's carriers at 300 K", "program": "The DFT code and BoltzTraP2 26.3.1", "known_error": "Our tests don't cover masses that fail their checks, or that are from a gap under 0.1 eV."}, "notes": ["The remaining notes are on the crystal's structure and ground state.", "Without spin–orbit coupling, a narrow gap in r²SCAN+rVV10 of a compound of Sb, Te, Hg or Tl can be too wide as well as too narrow.", "With spin–orbit coupling a gap in r²SCAN+rVV10 is usually too narrow, so it needn't be nearer the real one than the gap without."], "caution": "Some of these results are doubtful; see the notes after them.", "structure": {"cell": {"a": 4.221, "c": 53.179}, "sites": [["Li", "3a", 0, 0, 0], ["Ge", "3a", 0, 0, 0.1959], ["Ge", "3a", 0, 0, 0.397], ["Ge", "3a", 0, 0, 0.7962], ["Sb", "3a", 0, 0, 0.6009], ["Te", "3a", 0, 0, 0.1018], ["Te", "3a", 0, 0, 0.3032], ["Te", "3a", 0, 0, 0.5013], ["Te", "3a", 0, 0, 0.7025], ["Te", "3a", 0, 0, 0.9003]], "relaxed_in": "r²SCAN+rVV10", "starting_structure": "a calculated one from the Materials Project"}, "values": {"electron_mass_mₑ": null, "hole_mass_mₑ": null}, "ground_state": {"method": "r²SCAN+rVV10", "program": "dft", "energy_above_hull_meV_per_atom": 33, "magnetic_order": "none"}, "notes_on_the_results": {"notes": ["Carrier masses, by BoltzTraP2 on the DFT code's bands in r²SCAN+rVV10 without spin–orbit coupling, whose gap is 0.81 eV. They are averaged over the carriers in all of a band edge's valleys at 300 K, with one relaxation time. Below, k is in the reciprocal axes of the conventional cell. The figures in these notes are only a guide, and aren't given as values.", "Electrons, whose edge lies at the zone-boundary point k = (0, 0.5, 1): 0.32 mₑ in the ab plane and 0.87 along c, with a harmonic mean of 0.40. Their density-of-states mass, with all bands and valleys, is 1.42 mₑ. At the edge's own wavevector, the next band lies 0.67 eV higher. Among the states within 0.1 eV of the edge, that vertical distance falls to zero.", "Holes, whose edge lies at a point near k = (0, 0.13, 0.62): 0.32 mₑ in the ab plane and 0.60 along c, with a harmonic mean of 0.38. Their band comes within 0.02 eV of that edge at a point near k = (0.07, 0, 1.21). Their density-of-states mass, with all bands and valleys, is 1.36 mₑ. At the edge's own wavevector, the next band lies 0.30 eV lower. Among the states within 0.1 eV of the edge, that vertical distance falls to about 0.08 eV.", "The interpolation failed our checks on a uniform k-mesh of 200 points, so these masses are from one of 1,600, with any finer points near the band edges.", "These masses aren't settled, since they fail our usual checks: an interpolated band edge lies 22 meV from the calculated one."]}, "run_times": {"this_property": ["r²SCAN+rVV10 single point with band energies, 4 runs (10 atoms, 100 k-points): from 10 s (bands at 1 k-point) to 21 s (bands at 28 k-points) on 4 vCPUs (Intel Xeon), summing to 57 s.", "r²SCAN+rVV10 single point with band energies, 25 runs (10 atoms, 100 k-points): from 13 s (bands at 169 k-points) to 6.7 min (bands at 1,076 k-points) on 16 vCPUs, summing to 42 min.", "BoltzTraP2, band interpolation and Boltzmann transport (10 atoms, 6 bands, 666 irreducible k-points): 17 s on 4 vCPUs (Intel Xeon).", "BoltzTraP2, band interpolation and Boltzmann transport, 2 runs (10 atoms, 6 bands): 1.7 min (2,016 irreducible k-points) and 9.7 min (5,432 irreducible k-points) on 32 vCPUs.", "Together these used 17 vCPU-hours."]}}